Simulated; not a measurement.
{"formula": "Ba2LaAlS5", "space_group": "Cmc2_1", "property": "dielectric response", "method": {"name": "r²SCAN perturbation theory for the field, and r²SCAN+rVV10 finite displacements for the vibrations, at 0 K", "program": "dft", "known_error": "In our tests against measurements, in r²SCAN, electronic permittivities of main-group and closed-shell compounds were typically 4% too high (65 crystals), and static ones under 20 were 4% off (85, mostly measured at room temperature)."}, "notes": ["The indices and the reflectance, at normal incidence, hold well below the gap and above the vibrations, and the polarisability is by Clausius and Mossotti's relation. A single permittivity is a mean over directions, and the single index and the reflectance follow from the mean electronic permittivity. The principal indices are listed lowest first, and the birefringence is their spread.", "Tensors have x along a and y in the plane of a and b, and a Born tensor is that of the atom at its site's listed position, with a row for each direction of the field. An element's sites are numbered in the structure's order.", "The listed frequencies are harmonic, at Γ and transverse, with each degenerate set given once. Stability away from Γ wasn't calculated.", "The static permittivity is for a cell that keeps its shape, so it leaves out any part from a piezoelectric strain.", "The remaining notes are on the crystal's structure and ground state.", "The gap in r²SCAN+rVV10 is typically 20 to 30% too narrow, by our tests."], "structure": {"cell": {"a": 4.134, "b": 18.128, "c": 13.079}, "sites": [["Ba", "4a", 0, 0.1143, 0], ["Ba", "4a", 0, 0.1282, 0.3484], ["La", "4a", 0, 0.1989, 0.6514], ["Al", "4a", 0, 0.4487, 0.2668], ["S", "4a", 0, 0.0317, 0.6791], ["S", "4a", 0, 0.2954, 0.0054], ["S", "4a", 0, 0.3263, 0.3079], ["S", "4a", 0, 0.35, 0.6723], ["S", "4a", 0, 0.4938, 0.9145]], "relaxed_in": "r²SCAN+rVV10", "starting_structure": "a calculated one from the Alexandria database"}, "values": {"static_permittivity": 11.6, "electronic_permittivity": 4.88, "ionic_permittivity": 6.72, "refractive_index": 2.21, "principal_refractive_indices": [2.168, 2.201, 2.256], "birefringence": 0.089, "reflectance_below_the_gap": 0.142, "electronic_polarisability_Å3_per_formula_unit": 33.0, "static_permittivity_tensor": [[12.5, 0, 0], [0, 11.3, 0], [0, 0, 10.9]], "electronic_permittivity_tensor": [[5.09, 0, 0], [0, 4.85, 0], [0, 0, 4.7]], "born_charges_e": [{"site": "Ba1", "mean": 2.65, "tensor": [[2.53, 0, 0], [0, 2.46, 0.31], [0, 0.41, 2.95]]}, {"site": "Ba2", "mean": 2.69, "tensor": [[2.75, 0, 0], [0, 2.68, -0.14], [0, 0.14, 2.64]]}, {"site": "La", "mean": 3.72, "tensor": [[4.27, 0, 0], [0, 3.69, -0.47], [0, -0.42, 3.19]]}, {"site": "Al", "mean": 2.45, "tensor": [[3.09, 0, 0], [0, 2.42, 0.12], [0, 0.27, 1.84]]}, {"site": "S1", "mean": -2.1, "tensor": [[-2.78, 0, 0], [0, -2.13, 0.02], [0, 0.09, -1.37]]}, {"site": "S2", "mean": -2.55, "tensor": [[-3.2, 0, 0], [0, -1.7, 0.15], [0, 0.1, -2.74]]}, {"site": "S3", "mean": -2.25, "tensor": [[-2.38, 0, 0], [0, -2.24, -0.2], [0, -0.24, -2.14]]}, {"site": "S4", "mean": -2.54, "tensor": [[-2.3, 0, 0], [0, -2.88, -0.15], [0, -0.1, -2.44]]}, {"site": "S5", "mean": -2.07, "tensor": [[-1.99, 0, 0], [0, -2.29, -0.03], [0, -0.02, -1.93]]}], "infrared_active_frequencies_cm-1": [46, 47, 50, 74, 75, 80, 84, 86, 92, 94, 96, 106, 111, 121, 124, 137, 143, 158, 162, 178, 186, 190, 193, 204, 205, 210, 215, 216, 217, 237, 244, 247, 274, 277, 279, 283, 293, 298, 399, 401, 486, 499], "permittivity_that_each_adds": [0.11, 0.0, 0.09, 0.01, 0.34, 0.02, 0.0, 0.09, 0.65, 0.08, 0.03, 0.01, 0.1, 0.29, 0.34, 0.0, 0.04, 0.25, 0.02, 0.47, 0.04, 0.0, 0.07, 0.7, 1.03, 0.01, 0.08, 0.7, 0.16, 0.16, 0.06, 0.02, 0.05, 0.0, 0.02, 0.44, 0.04, 0.0, 0.12, 0.02, 0.06, 0.02], "other_optical_frequencies_cm-1": [59, 66, 69, 128, 180, 185, 205, 217, 283], "highest_polar_longitudinal_frequency_cm-1": 504}, "ground_state": {"method": "r²SCAN+rVV10", "program": "dft", "energy_above_hull_meV_per_atom": 45, "magnetic_order": "none"}, "notes_on_the_results": {"notes": ["Of the 6.72 that the ions add to the mean permittivity, 1.03 comes from the vibration at 205 cm⁻¹ (kinetic energy 83% S), 0.70 from that at 204 cm⁻¹ (87% S) and 0.70 from that at 216 cm⁻¹ (86% S). The lowest vibration that adds 0.1 or more is at 46 cm⁻¹ (46% La, 33% S and 15% Ba), and adds 0.11. The polar vibrations' mean frequency, weighted by what each adds and taken over inverse squares, is 128 cm⁻¹.", "The lowest optical vibration's kinetic energy is 46% La, 33% S and 15% Ba, and the highest one's 62% Al and 38% S."]}, "run_times": {"this_property": ["r²SCAN+rVV10 finite-difference Γ-point phonons with their ground state (18 atoms, 40 k-points): 2.1 min on 16 vCPUs (AMD EPYC).", "r²SCAN DFPT permittivity and Born charges with their ground state (18 atoms, 40 k-points, further k-points of its own for the field's response): 27 s on 16 vCPUs (AMD EPYC).", "Together these used 41 vCPU-minutes."]}}